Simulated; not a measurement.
{"material": "amorphous SiO₂/largely crystalline HfO₂ with an oxide layer of 50% Al and 50% W", "family": "dipole layers between amorphous silica and largely crystalline hafnia", "design": {"dopant": "Al", "codopant": "W", "share": 50}, "added_cations_1e14_per_cm2": {"Al": 3.63, "W": 3.63}, "method": "Learned potentials made this structure. NEP89 quenched the two films, and PET-MAD relaxed them, and then, with every mass set to 25 u, melted the middle of the stack at 5000 K, held it at 3200 K for 4.5 ps, cooled it to 1400 K in 9 ps and then to 100 K, and relaxed it. r²SCAN at 500 eV (PAW, Γ point, dipole correction) then relaxed it for up to 12 steps, towards 0.12 eV/Å. Atoms tagged 0 stayed where the potentials put them, and those tagged 2 moved as one body. The undoped stacks' and crystalline oxides' values were calculated beforehand in the DFT code, with the same PAW files. A threshold shift is the vacuum step of a blank, which is the same stack with a layer of HfO₂, less this stack's.", "check_against_measurements": "This method missed its check: for six elements, differences between mean shifts were 0.32 V off, where 0.25 was allowed and predicting no change gives 0.44. That supports a large change's direction, and not its size. The other quantities are unchecked. Measured with Al alone, in other stacks: +40 mV for each 10¹⁴/cm² (Suarez-Segovia et al., IEEE Electron Device Letters), and +0.12 V for 0.56 nm of its oxide (Zheng et al., IEEE Transactions on Electron Devices, 2022). No measured shift was compared for W.", "limits": "There is no silicon channel, gate metal or fixed charge, and the layer was put at the interface by hand. The potentials have no explicit long-range electrostatics. PET-MAD's energies favour large dipoles more than r²SCAN's do, so it probably exaggerates differences between layers. The slab's free faces can set its gap. The melt's height is fixed by an assumed volume for each oxide, which the added thickness mostly repeats.", "note": "This is one small glass. Its step scatters from glass to glass by 0.6 to 1.2 V, depending on the layer, so only the mean of many is a prediction. A state's shares are as the DFT code divides it among the atoms, and another division would give other shares.", "zero_of_the_shifts": "The blank only adds HfO₂ to HfO₂, which should shift nothing, yet its vacuum step lies 0.26 ± 0.05 V from that of the stack with no layer, for an unknown cause. So the zero of these shifts is unsure by about that much, and those from the blank were mostly more negative than the measured ones.", "threshold_shift_of_all_cells_V": {"mean": 0.095, "standard_error": 0.073, "cells": 124, "mean_from_the_stack_with_no_layer": 0.362}, "r2SCAN": {"vacuum_step_hafnia_less_silica_eV": -0.863, "slab_gap_eV": 2.593, "highest_filled_state_shares": {"O": 0.95, "Si": 0.0, "Hf": 0.05, "W": 0.0, "Al": 0.0}, "lowest_empty_state_shares": {"O": 0.39, "Si": 0.01, "Hf": 0.03, "W": 0.56, "Al": 0.01}, "threshold_shift_V": -0.552, "largest_force_left_eV_per_angstrom": 0.111, "dopants": {"Al": {"effective_coordination_number": 4.38, "oxygen_bond_angstrom": 1.792, "share_of_its_oxygens_on_Si": 0.12, "share_of_its_oxygens_on_Hf": 0.69}, "W": {"effective_coordination_number": 4.39, "oxygen_bond_angstrom": 1.82, "share_of_its_oxygens_on_Si": 0.22, "share_of_its_oxygens_on_Hf": 0.44}}, "Si_O_Si_bridges": 45, "oxygens_on_one_Si": 6, "O_O_bonds": 0}, "structure_from_the_learned_potentials": {"cell_angstrom": [10.5, 10.5, 30.0], "elements": "O O O O O Si Si O Si Si Si O Si Si O O O Si O Si Si O O Si Si Si O O O O O Si O O O O O O O O Si O O O Si O O O O O O O O Si O O O Si Si O Si Si Si O Si O Si O O O O O Hf O O O Hf O Hf O O O O O O O Hf O O O Hf Hf O O O O Hf O O O O O O Hf Hf O Hf O Hf O O Hf O O Hf Hf O O Hf O Hf O Hf O Hf O Hf O O Hf O Hf O O Hf O O O O O O O Hf Hf O W O Al O O W O O O O O O W O Al O O O O O O W Al Al O", "tags": "10101100000011110010110100110001001100111010000101011100101101001011011021122222121211221221222121211111111222211122211221121112221212122121121111111111111111111111111111", "positions_angstrom": [[9.56, 7.224, 10.158], [6.463, 9.793, 5.453], [8.492, 6.197, 12.328], [7.145, 3.904, 5.834], [5.914, 9.48, 17.47], [9.229, 0.801, 9.15], [5.062, 9.721, 6.291], [4.737, 3.018, 6.377], [2.286, 0.317, 6.371], [1.471, 7.931, 7.64], [6.609, 5.971, 8.726], [3.157, 4.156, 8.107], [2.079, 5.953, 11.849], [9.586, 5.975, 11.191], [1.248, 8.221, 9.227], [2.6, 5.012, 13.086], [5.326, 6.929, 8.352], [5.747, 4.28, 6.569], [2.509, 7.444, 12.298], [3.699, 2.698, 7.567], [10.46, 8.566, 10.143], [5.178, 3.057, 11.18], [3.79, 0.089, 5.735], [5.821, 3.287, 12.671], [8.681, 3.822, 6.402], [6.807, 9.943, 8.72], [9.645, 9.887, 9.777], [4.706, 9.33, 12.121], [4.597, 8.189, 6.181], [6.177, 4.528, 8.12], [0.676, 4.201, 8.746], [4.045, 2.248, 10.358], [8.748, 3.639, 8.022], [8.982, 10.395, 5.514], [0.486, 5.853, 11.954], [6.788, 5.879, 10.298], [1.889, 9.407, 7.082], [8.011, 6.479, 8.005], [9.761, 2.125, 9.918], [7.597, 0.813, 9.122], [2.18, 4.262, 9.383], [4.516, 2.015, 8.786], [7.176, 1.954, 18.275], [9.978, 0.842, 7.73], [9.97, 1.032, 6.114], [5.452, 10.163, 7.83], [8.366, 7.775, 5.691], [2.581, 2.995, 10.311], [2.732, 6.909, 7.387], [0.394, 8.87, 11.649], [0.962, 0.732, 5.507], [3.634, 8.615, 15.794], [3.699, 0.948, 11.242], [1.513, 8.64, 12.742], [9.45, 2.54, 5.755], [2.49, 1.681, 7.244], [6.316, 7.509, 12.243], [7.912, 9.303, 6.032], [6.208, 9.006, 11.648], [6.449, 9.071, 10.035], [9.066, 6.73, 6.746], [6.941, 6.077, 11.893], [4.341, 6.862, 7.042], [4.889, 5.607, 6.137], [3.779, 0.048, 12.572], [9.337, 5.275, 6.064], [9.744, 3.619, 9.28], [7.216, 10.091, 12.285], [0.046, 7.358, 7.076], [2.503, 5.55, 10.344], [9.247, 4.597, 10.442], [7.828, 9.237, 7.666], [9.682, 9.417, 23.007], [1.494, 4.543, 18.872], [8.728, 8.739, 16.17], [0.294, 0.667, 22.728], [7.013, 7.666, 24.098], [5.862, 2.417, 24.537], [4.422, 2.415, 23.018], [3.054, 9.408, 24.48], [6.534, 10.055, 14.797], [0.61, 5.917, 24.543], [1.387, 0.462, 18.574], [5.862, 5.92, 24.537], [3.122, 0.864, 16.176], [9.472, 2.298, 20.541], [7.014, 4.167, 24.103], [3.052, 5.911, 24.491], [4.4, 0.7, 19.059], [0.295, 4.165, 22.731], [9.679, 2.417, 23.01], [0.227, 9.305, 19.219], [3.017, 0.665, 22.532], [5.542, 4.165, 22.721], [3.053, 2.407, 24.496], [4.133, 5.963, 20.784], [9.68, 5.917, 23.006], [4.162, 2.499, 20.924], [0.61, 2.414, 24.547], [9.44, 4.324, 18.816], [6.919, 2.241, 20.785], [1.497, 7.519, 18.853], [6.747, 6.781, 18.048], [4.809, 10.187, 15.943], [0.094, 6.001, 19.437], [6.849, 9.569, 19.773], [2.798, 7.497, 17.108], [5.544, 7.663, 22.712], [4.425, 5.913, 23.017], [3.02, 7.653, 22.532], [8.301, 2.42, 24.475], [7.782, 8.708, 18.07], [9.605, 9.727, 20.853], [1.584, 5.991, 20.851], [1.762, 7.662, 24.117], [1.76, 4.162, 24.123], [8.27, 4.167, 22.518], [9.427, 7.673, 18.799], [5.505, 2.44, 19.382], [8.27, 0.671, 22.518], [7.011, 0.667, 24.101], [9.322, 5.692, 20.915], [2.807, 0.676, 20.411], [8.301, 9.417, 24.468], [2.91, 4.338, 20.401], [1.778, 2.447, 20.34], [8.163, 0.582, 20.307], [3.017, 4.154, 22.539], [0.611, 9.414, 24.544], [4.427, 9.413, 23.009], [7.955, 1.763, 15.31], [1.762, 0.663, 24.119], [1.726, 9.432, 20.612], [0.298, 7.667, 22.722], [8.213, 3.988, 20.44], [5.862, 9.417, 24.53], [8.302, 5.921, 24.47], [0.355, 0.401, 15.734], [8.272, 7.665, 22.515], [4.251, 9.402, 20.874], [6.547, 4.543, 19.497], [5.54, 0.667, 22.716], [0.375, 2.85, 18.92], [2.906, 7.653, 20.475], [4.333, 4.021, 18.728], [5.73, 5.294, 17.925], [6.368, 4.809, 12.661], [4.07, 2.18, 15.044], [0.251, 4.176, 14.53], [0.729, 2.56, 17.089], [1.849, 4.684, 14.763], [3.92, 8.22, 18.706], [0.635, 8.288, 14.099], [7.009, 2.136, 12.896], [4.279, 6.037, 17.144], [2.771, 3.342, 15.462], [2.314, 9.993, 12.978], [7.628, 0.616, 13.874], [6.513, 4.206, 16.75], [6.951, 2.387, 16.597], [1.839, 6.09, 15.888], [9.033, 10.315, 18.484], [9.225, 10.289, 13.952], [4.798, 3.249, 13.876], [0.882, 8.623, 16.724], [5.376, 1.766, 16.193], [10.291, 9.258, 15.431], [1.562, 1.08, 16.867], [5.105, 9.517, 19.223], [4.313, 0.708, 13.946]]}, "structure_after_r2SCAN": {"cell_angstrom": [10.5, 10.5, 30.0], "elements": "O O O O O Si Si O Si Si Si O Si Si O O O Si O Si Si O O Si Si Si O O O O O Si O O O O O O O O Si O O O Si O O O O O O O O Si O O O Si Si O Si Si Si O Si O Si O O O O O Hf O O O Hf O Hf O O O O O O O Hf O O O Hf Hf O O O O Hf O O O O O O Hf Hf O Hf O Hf O O Hf O O Hf Hf O O Hf O Hf O Hf O Hf O Hf O O Hf O Hf O O Hf O O O O O O O Hf Hf O W O Al O O W O O O O O O W O Al O O O O O O W Al Al O", "tags": "10101100000011110010110100110001001100111010000101011100101101001011011021122222121211221221222121211111111222211122211221121112221212122121121111111111111111111111111111", "positions_angstrom": [[9.56, 7.255, 10.188], [6.463, 9.793, 5.453], [8.516, 6.185, 12.341], [7.145, 3.904, 5.834], [6.149, 9.498, 17.493], [9.221, 0.811, 9.148], [5.062, 9.721, 6.291], [4.737, 3.018, 6.377], [2.286, 0.317, 6.371], [1.471, 7.931, 7.64], [6.609, 5.971, 8.726], [3.157, 4.156, 8.107], [2.108, 5.991, 11.813], [9.604, 5.989, 11.197], [1.241, 8.229, 9.222], [2.665, 5.066, 13.043], [5.326, 6.929, 8.352], [5.747, 4.28, 6.569], [2.544, 7.488, 12.22], [3.699, 2.698, 7.567], [10.466, 8.592, 10.15], [5.233, 3.095, 11.125], [3.79, 0.089, 5.735], [5.881, 3.274, 12.626], [8.681, 3.822, 6.402], [6.807, 9.943, 8.72], [9.632, 9.896, 9.774], [4.745, 9.338, 12.069], [4.597, 8.189, 6.181], [6.177, 4.528, 8.12], [0.676, 4.201, 8.746], [4.075, 2.273, 10.363], [8.748, 3.639, 8.022], [8.982, 10.395, 5.514], [0.518, 5.877, 11.934], [6.802, 5.886, 10.298], [1.889, 9.407, 7.082], [8.011, 6.479, 8.005], [9.761, 2.132, 9.919], [7.59, 0.825, 9.102], [2.182, 4.263, 9.38], [4.516, 2.015, 8.786], [7.344, 1.989, 18.169], [9.978, 0.842, 7.73], [9.97, 1.032, 6.114], [5.452, 10.163, 7.83], [8.366, 7.775, 5.691], [2.603, 3.013, 10.321], [2.732, 6.909, 7.387], [0.437, 8.93, 11.634], [0.962, 0.732, 5.507], [3.825, 8.665, 15.838], [3.75, 0.996, 11.28], [1.565, 8.678, 12.714], [9.45, 2.54, 5.755], [2.49, 1.681, 7.244], [6.363, 7.52, 12.243], [7.912, 9.303, 6.032], [6.256, 9.014, 11.644], [6.484, 9.062, 10.029], [9.066, 6.73, 6.746], [6.965, 6.08, 11.896], [4.341, 6.862, 7.042], [4.889, 5.607, 6.137], [3.853, 0.055, 12.584], [9.337, 5.275, 6.064], [9.743, 3.626, 9.281], [7.276, 10.087, 12.278], [0.046, 7.358, 7.076], [2.511, 5.571, 10.306], [9.264, 4.615, 10.439], [7.828, 9.237, 7.666], [9.978, 9.413, 23.023], [1.769, 4.53, 18.896], [8.891, 8.776, 16.2], [0.591, 0.663, 22.744], [7.31, 7.662, 24.114], [6.158, 2.413, 24.553], [4.719, 2.411, 23.034], [3.35, 9.404, 24.496], [6.696, 10.092, 14.813], [0.906, 5.913, 24.559], [1.606, 0.469, 18.572], [6.159, 5.916, 24.553], [3.286, 0.883, 16.194], [9.745, 2.295, 20.556], [7.31, 4.163, 24.119], [3.349, 5.908, 24.507], [4.645, 0.7, 19.053], [0.592, 4.161, 22.747], [9.975, 2.413, 23.026], [0.486, 9.305, 19.23], [3.313, 0.661, 22.548], [5.839, 4.161, 22.738], [3.35, 2.403, 24.512], [4.413, 5.963, 20.778], [9.977, 5.913, 23.022], [4.447, 2.493, 20.938], [0.906, 2.41, 24.563], [9.703, 4.319, 18.839], [7.209, 2.221, 20.754], [1.748, 7.528, 18.852], [6.959, 6.806, 18.109], [5.011, 10.232, 16.004], [0.354, 5.994, 19.443], [7.092, 9.586, 19.804], [3.028, 7.503, 17.124], [5.84, 7.659, 22.728], [4.721, 5.909, 23.033], [3.316, 7.649, 22.548], [8.597, 2.417, 24.491], [8.019, 8.705, 18.113], [9.888, 9.702, 20.883], [1.857, 6.002, 20.851], [2.058, 7.658, 24.133], [2.057, 4.158, 24.139], [8.566, 4.163, 22.534], [9.674, 7.673, 18.807], [5.78, 2.44, 19.38], [8.566, 0.667, 22.534], [7.307, 0.664, 24.117], [9.607, 5.684, 20.929], [3.081, 0.673, 20.436], [8.597, 9.414, 24.484], [3.183, 4.334, 20.42], [2.057, 2.436, 20.36], [8.447, 0.551, 20.359], [3.314, 4.151, 22.555], [0.907, 9.411, 24.56], [4.723, 9.409, 23.025], [8.07, 1.837, 15.22], [2.059, 0.659, 24.135], [1.997, 9.433, 20.614], [0.594, 7.664, 22.739], [8.485, 3.988, 20.456], [6.159, 9.413, 24.547], [8.598, 5.917, 24.486], [0.504, 0.42, 15.732], [8.568, 7.661, 22.532], [4.528, 9.404, 20.887], [6.812, 4.519, 19.495], [5.837, 0.663, 22.732], [0.644, 2.85, 18.948], [3.174, 7.656, 20.489], [4.589, 4.026, 18.746], [5.952, 5.315, 17.958], [6.391, 4.814, 12.66], [4.156, 2.156, 15.017], [0.32, 4.321, 14.543], [0.911, 2.571, 17.102], [1.957, 4.717, 14.736], [4.165, 8.236, 18.719], [0.729, 8.278, 14.074], [7.078, 2.145, 12.821], [4.495, 6.052, 17.179], [2.811, 3.296, 15.357], [2.375, 10.02, 12.97], [7.752, 0.641, 13.839], [6.712, 4.289, 16.711], [7.09, 2.474, 16.523], [2.068, 6.098, 15.887], [9.28, 10.321, 18.534], [9.342, 10.306, 13.942], [4.821, 3.208, 13.796], [1.052, 8.629, 16.711], [5.522, 1.826, 16.128], [10.449, 9.271, 15.44], [1.72, 1.084, 16.864], [5.358, 9.524, 19.231], [4.424, 0.667, 13.955]]}, "run_times": ["melt and quench of 2 cells with the learned potential PET-MAD, 64 runs (170 atoms): 2,884 to 5,459 s each on 4 vCPUs (AMD EPYC).", "r²SCAN relaxation, 127 runs (170 atoms): 126 to 1,342 s each on 16 vCPUs (AMD EPYC, Intel Xeon).", "HSE06 single point, 4 runs (170 atoms): 478 to 1,537 s each on 16 vCPUs (AMD EPYC, Intel Xeon)."]}